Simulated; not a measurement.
{"material": "amorphous As₂₅Ge₇Sb₆Te₆₂", "family": "infrared chalcogenide glasses", "design": {"base": "Te", "second": "Sb", "second_percent": 6, "third": "Ge", "third_percent": 7, "fourth": "As", "fourth_percent": 25}, "nominal_atomic_percent": {"As": 25.0, "Ge": 7.0, "Sb": 6.0, "Te": 62.0}, "method": "One cell of this glass, which learned potentials quenched from the melt and DFT then relaxed. One cell's values scatter about the glass's. The melts were cooled under a load, which was chosen to bring six trial glasses near their measured densities. So fast a quench leaves more disorder than a real glass has, and the composition may really crystallise or unmix. The cells were relaxed in r²SCAN+rVV10 at one k-point, without spin, first by VASP and then more tightly by our DFT code, which moved this cell's atoms by up to 0.11 Å. The density, the neighbours, the spectrum and HSE06's levels are our DFT code's, of the cells as it left them. The moduli, the formation energy and any dielectric constant are VASP's, of the cells as VASP had left them. A cell counts as relaxed if no force is over 0.15 eV/Å. A learned potential proposes how the ions follow a strain or a field, and directions in which it slides are pinned. That can leave one cell's modulus a fifth too high. The moduli are Voigt's averages, an upper bound. Neighbours are counted within 0.4 Å of the sum of their covalent radii but not across four-membered rings, and their means are over the atoms. The mean bond length averages each kind of bond's median. The formation energy is from the elements' crystals and molecules, whose runs had their own cutoff and k-meshes, with no correction. The electrons' responses are plain r²SCAN's. The spectrum is our DFT code's, of independent electrons on a 2×2×2 mesh, with the empty bands raised by HSE06's shift. Tauc's line is fitted where α is 100,000 to 400,000 per cm. The index is at 1550 nm, from that spectrum alone. The index leaves out the defects' absorption, below the Tauc gap or under 0.25 eV in r²SCAN. A nearly gapless cell's index can be a fifth from the others'. In plain r²SCAN this cell's gap is 0.25 eV at Γ, but 0.19 eV on the spectrum's mesh, so a gap at Γ overstates its band gap.", "check_against_measurements": {"summary": "Against measurements on chalcogenide films and glasses, this method's mean error, and its root-mean-square error in a change, were: density 3% low and 4% (32 cases, and 1 with no value); Young's modulus 14% low and 20% (32 cases); index 7% high and 11% (18 cases); dielectric constant κ 4% high and 24% (8 cases, and 2 with no value); Tauc gap 22% low and 29% (27 cases). Over amorphous materials of all sorts, they were 1% high and 2% for 50 bond lengths, and 1% high and 13% for 53 coordination numbers. Between like materials the Tauc gap did no better than predicting no change. There were too few cases to judge dielectric constant κ. No formation energy or thermal conductivity was compared. The check didn't have our DFT code's relaxation, spectra and levels, so the errors with those are untested.", "properties": {"density": {"bar": "met", "least_change_taken_as_resolved": "10%"}, "Young's modulus": {"bar": "missed, with an error in a change of 20%, against a bar of 13% and 44% for predicting no change", "least_change_taken_as_resolved": "22%"}, "refractive index": {"bar": "missed, with an error in a change of 11%, against a bar of 3.5% and 22% for predicting no change", "least_change_taken_as_resolved": "13%"}, "mean bond length": {"bar": "missed, with an error in a change of 2.7% among films, against a bar of 2% and 22% for predicting no change", "least_change_taken_as_resolved": "4%"}, "mean coordination number": {"bar": "missed, with an error in a change of 13% (15% among films), against a bar of 10% and 69% for predicting no change", "least_change_taken_as_resolved": "17%"}}, "failed": {"Tauc gap, between like materials": "an error in a change of 29%, against a bar of 9% and 24% for predicting no change"}}, "atoms_in_the_cell": {"As": 26, "Ge": 7, "Sb": 6, "Te": 64}, "density_g_per_cm3": 5.38, "youngs_modulus_gpa": null, "mean_coordination": 2.621, "mean_bond_length_angstrom": 2.701, "formation_energy_ev_per_atom": 0.095, "refractive_index": 4.305, "tauc_gap_ev": 0.691, "bulk_modulus_gpa": null, "shear_modulus_gpa": null, "hse06_gap_between_levels_at_gamma_ev": 0.413, "failures": ["It gave no response to a field. As VASP had left it, its gap in r²SCAN is under 0.25 eV on the spectrum's finer mesh, which is too narrow for a finite field, and its response is left out."], "structure_from_the_learned_potential": {"cubic_cell_side_angstrom": 15.02, "positions_angstrom": {"As": [[9.087, 9.724, 11.566], [2.075, 13.509, 13.503], [11.461, 7.444, 9.802], [14.497, 6.593, 1.336], [12.253, 9.449, 8.6], [3.939, 3.223, 8.391], [1.673, 12.196, 9.116], [0.768, 11.342, 2.044], [6.875, 3.156, 10.658], [3.346, 1.935, 13.318], [12.535, 0.849, 12.332], [6.108, 4.427, 8.708], [13.964, 2.852, 12.051], [3.996, 4.656, 6.364], [10.755, 11.315, 12.457], [3.021, 6.818, 7.07], [7.606, 12.314, 9.994], [1.834, 13.48, 2.844], [3.814, 12.933, 1.516], [7.962, 5.354, 2.447], [3.009, 7.85, 0.912], [8.074, 4.918, 11.966], [5.592, 14.257, 7.548], [9.685, 3.621, 8.701], [11.717, 2.769, 2.528], [9.334, 12.646, 8.224]], "Ge": [[11.381, 4.135, 6.859], [9.115, 12.689, 2.993], [0.65, 8.679, 13.366], [5.097, 1.581, 6.939], [12.61, 12.807, 3.528], [4.989, 3.93, 1.476], [10.397, 1.841, 11.693]], "Sb": [[9.419, 14.642, 14.862], [12.176, 0.524, 6.25], [1.013, 15.005, 6.439], [14.552, 2.886, 14.668], [14.792, 8.781, 9.35], [5.874, 14.581, 2.32]], "Te": [[6.643, 7.195, 6.11], [8.647, 10.34, 7.19], [13.675, 8.909, 0.411], [12.284, 0.922, 14.919], [10.198, 3.106, 4.727], [6.277, 3.741, 3.684], [3.883, 1.366, 4.635], [11.73, 9.049, 2.626], [7.294, 7.049, 10.667], [4.08, 7.585, 4.721], [6.366, 5.85, 0.308], [5.413, 8.588, 1.643], [6.094, 10.795, 8.208], [13.584, 2.813, 7.187], [3.76, 11.591, 10.732], [1.565, 8.141, 3.08], [10.246, 1.06, 9.192], [2.818, 13.018, 5.351], [14.353, 13.076, 0.554], [14.737, 10.426, 11.657], [1.646, 0.486, 0.142], [10.663, 4.459, 11.164], [2.181, 10.749, 6.938], [13.881, 13.622, 7.581], [9.108, 0.355, 2.657], [10.683, 12.345, 5.139], [11.713, 12.234, 1.114], [10.637, 4.667, 0.914], [8.218, 7.586, 3.886], [0.631, 6.214, 6.247], [0.265, 13.963, 11.623], [6.759, 12.553, 4.472], [0.973, 1.564, 11.016], [2.695, 14.63, 8.693], [7.236, 9.413, 13.394], [1.963, 4.579, 14.182], [8.328, 1.775, 13.319], [9.727, 8.107, 0.888], [2.696, 10.009, 14.415], [10.907, 7.994, 12.302], [5.394, 1.763, 0.097], [2.825, 7.48, 12.204], [9.22, 6.858, 8.467], [11.633, 6.681, 6.59], [12.868, 5.283, 14.42], [4.183, 14.521, 12.312], [13.57, 0.219, 3.723], [14.218, 6.188, 10.397], [9.556, 13.566, 11.94], [1.796, 3.741, 5.308], [8.424, 10.745, 0.574], [8.021, 14.401, 6.362], [14.297, 10.956, 4.165], [4.849, 4.077, 12.017], [1.89, 5.386, 10.518], [7.37, 2.984, 6.887], [11.701, 11.638, 9.979], [14.091, 3.711, 3.07], [6.831, 13.266, 14.962], [6.607, 14.753, 9.888], [4.215, 8.955, 10.114], [2.444, 4.223, 1.895], [4.518, 10.9, 3.06], [12.896, 6.495, 3.4]]}}, "structure_relaxed_by_dft": {"cubic_cell_side_angstrom": 15.189, "positions_angstrom": {"As": [[9.06, 9.736, 11.704], [2.502, 13.735, 13.781], [11.583, 7.529, 9.974], [14.684, 6.51, 1.441], [12.322, 9.535, 8.757], [3.904, 3.335, 8.411], [1.703, 12.572, 9.64], [0.82, 11.639, 1.941], [6.845, 3.161, 10.84], [3.631, 2.002, 13.405], [12.747, 0.938, 12.552], [6.122, 4.399, 8.821], [14.221, 2.914, 12.284], [3.96, 4.73, 6.336], [10.56, 11.529, 12.512], [2.985, 6.9, 7.081], [7.484, 12.679, 10.039], [2.052, 13.694, 2.708], [4.077, 12.975, 1.508], [8.176, 5.322, 2.419], [3.086, 7.915, 0.92], [8.106, 4.947, 12.094], [5.318, 14.442, 7.586], [9.689, 3.491, 8.79], [11.857, 2.742, 2.622], [9.104, 12.737, 8.136]], "Ge": [[11.404, 4.026, 6.96], [9.277, 12.699, 3.01], [0.827, 8.717, 13.461], [4.986, 1.629, 6.965], [12.743, 12.885, 3.576], [5.153, 3.943, 1.407], [10.608, 1.988, 11.945]], "Sb": [[9.712, 14.767, 15.061], [12.301, 0.377, 6.353], [1.008, 15.107, 6.418], [14.888, 2.954, 14.893], [14.924, 8.975, 9.444], [6.04, 14.674, 2.372]], "Te": [[6.708, 6.92, 5.931], [8.249, 10.431, 7.268], [14.079, 8.89, 0.461], [12.5, 0.936, 15.134], [10.238, 3.042, 4.806], [6.41, 3.783, 3.653], [3.78, 1.589, 4.664], [12.043, 9.122, 2.572], [7.287, 7.087, 10.877], [4.109, 8.065, 4.943], [6.581, 5.867, 0.333], [5.476, 8.647, 1.726], [5.495, 10.712, 7.506], [13.612, 2.707, 7.298], [3.897, 11.836, 11.026], [1.685, 8.23, 3.176], [10.36, 1.048, 9.484], [2.686, 12.996, 5.484], [14.466, 13.392, 0.597], [14.987, 10.533, 11.793], [1.767, 0.205, 0.501], [10.618, 4.554, 11.148], [1.938, 11.086, 7.348], [14.089, 13.753, 7.682], [9.476, 0.212, 2.607], [10.837, 12.296, 5.18], [11.923, 12.28, 1.155], [10.85, 4.705, 1.048], [8.31, 7.587, 3.832], [0.622, 6.5, 6.076], [0.513, 14.253, 12.134], [6.914, 12.728, 4.491], [1.015, 1.609, 11.173], [2.673, 14.905, 8.801], [7.316, 9.424, 13.638], [1.9, 4.802, 14.375], [8.627, 1.851, 13.651], [9.96, 8.22, 0.877], [2.864, 10.066, 14.591], [11.012, 8.17, 12.456], [5.552, 1.742, 0.087], [2.987, 7.666, 12.264], [9.347, 6.978, 8.596], [11.625, 6.606, 6.76], [13.127, 5.239, 14.704], [4.422, 14.879, 12.331], [13.715, 0.142, 3.848], [14.471, 6.389, 10.466], [9.136, 13.626, 11.903], [1.722, 3.854, 5.352], [8.563, 10.775, 0.57], [7.915, 14.582, 6.401], [14.561, 11.143, 4.106], [4.759, 4.068, 12.152], [1.961, 5.596, 10.602], [7.338, 2.881, 7.019], [11.656, 11.704, 10.065], [14.235, 3.655, 3.174], [7.044, 13.45, 0.023], [6.621, 15.148, 9.738], [4.442, 9.432, 9.836], [2.648, 4.396, 1.845], [4.621, 10.978, 3.117], [13.057, 6.526, 3.461]]}}, "structure_as_vasp_had_left_it": {"cubic_cell_side_angstrom": 15.192, "positions_angstrom": {"As": [[9.083, 9.742, 11.69], [2.499, 13.728, 13.779], [11.599, 7.52, 9.966], [14.686, 6.522, 1.434], [12.334, 9.526, 8.739], [3.916, 3.353, 8.412], [1.675, 12.578, 9.655], [0.816, 11.64, 1.948], [6.867, 3.182, 10.835], [3.623, 1.997, 13.39], [12.753, 0.944, 12.566], [6.139, 4.42, 8.812], [14.237, 2.918, 12.307], [3.974, 4.726, 6.314], [10.599, 11.52, 12.515], [3.001, 6.899, 7.072], [7.496, 12.703, 10.094], [2.044, 13.691, 2.738], [4.062, 12.994, 1.504], [8.187, 5.326, 2.413], [3.083, 7.926, 0.913], [8.117, 4.973, 12.099], [5.324, 14.44, 7.627], [9.691, 3.497, 8.799], [11.858, 2.744, 2.62], [9.068, 12.71, 8.146]], "Ge": [[11.409, 4.027, 6.965], [9.26, 12.698, 3.013], [0.827, 8.715, 13.444], [4.993, 1.622, 6.983], [12.726, 12.891, 3.579], [5.156, 3.939, 1.415], [10.614, 2.001, 11.959]], "Sb": [[9.7, 14.775, 15.071], [12.289, 0.376, 6.366], [0.998, 15.115, 6.411], [14.906, 2.939, 14.924], [14.944, 8.953, 9.406], [6.034, 14.693, 2.374]], "Te": [[6.73, 6.929, 5.945], [8.172, 10.41, 7.285], [14.068, 8.901, 0.448], [12.506, 0.939, 15.153], [10.236, 3.046, 4.808], [6.432, 3.775, 3.654], [3.79, 1.563, 4.678], [12.038, 9.135, 2.556], [7.29, 7.107, 10.869], [4.111, 8.091, 4.942], [6.579, 5.866, 0.325], [5.493, 8.637, 1.691], [5.406, 10.673, 7.475], [13.616, 2.704, 7.313], [3.893, 11.843, 11.011], [1.703, 8.255, 3.181], [10.37, 1.052, 9.496], [2.685, 12.996, 5.488], [14.467, 13.412, 0.604], [15.02, 10.533, 11.749], [1.755, 0.205, 0.491], [10.634, 4.568, 11.156], [1.886, 11.08, 7.347], [14.086, 13.746, 7.686], [9.455, 0.22, 2.622], [10.825, 12.287, 5.189], [11.904, 12.296, 1.152], [10.852, 4.708, 1.037], [8.325, 7.589, 3.832], [0.626, 6.484, 6.096], [0.505, 14.246, 12.13], [6.892, 12.731, 4.503], [1.017, 1.607, 11.17], [2.664, 14.915, 8.802], [7.326, 9.419, 13.616], [1.919, 4.788, 14.388], [8.616, 1.864, 13.654], [9.953, 8.215, 0.86], [2.862, 10.079, 14.58], [11.039, 8.177, 12.451], [5.545, 1.737, 0.084], [3.009, 7.661, 12.28], [9.354, 6.987, 8.574], [11.64, 6.611, 6.756], [13.14, 5.234, 14.699], [4.428, 14.866, 12.322], [13.709, 0.145, 3.858], [14.482, 6.381, 10.478], [9.199, 13.645, 11.916], [1.717, 3.842, 5.365], [8.56, 10.775, 0.561], [7.921, 14.579, 6.427], [14.545, 11.139, 4.104], [4.766, 4.069, 12.15], [1.975, 5.585, 10.614], [7.352, 2.875, 7.024], [11.68, 11.697, 10.056], [14.234, 3.667, 3.186], [7.039, 13.449, 0.02], [6.637, 15.177, 9.77], [4.381, 9.407, 9.84], [2.653, 4.397, 1.867], [4.662, 10.987, 3.091], [13.055, 6.536, 3.453]]}}, "electronic_dielectric_constant": null, "notes_on_the_results": {"why_null": "Values of youngs_modulus_gpa, bulk_modulus_gpa and shear_modulus_gpa that aren't known to be sound are left out."}, "run_times": ["melt and quench on a learned NEP in LAMMPS, and an anneal on PET-MAD-S 1.6, 6 runs (97 to 103 atoms): 1,102 to 1,328 s each on 4 vCPUs (AMD EPYC).", "r²SCAN+rVV10 relaxation in our DFT code, 6 runs (97 to 103 atoms): 83 to 239 s each on 8 vCPUs (AMD EPYC, Intel Xeon).", "r²SCAN optical spectrum and HSE06 levels in our DFT code, 6 runs (97 to 103 atoms): 109 to 171 s each on 16 vCPUs (AMD EPYC, Intel Xeon)."]}